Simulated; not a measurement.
{"formula": "SrMg2Ga4", "space_group": "Immm", "property": "orbital make-up of the electronic states", "method": {"name": "r²SCAN, with Löwdin's projections of the states", "program": "our DFT code", "known_error": "In our tests on 61 crystals, our DFT code and VASP agreed within 0.05 eV on a centre and 1 point on a share nine times in ten, but another choice of orbitals often changes a share by 10 to 60% of itself, and typically moves a centre by 0.1 eV, or by 0.3 for an early metal's d and 0.7 for a metal's p."}, "notes": ["Our DFT code projects the states on free atoms' orbitals, made orthogonal by Löwdin's method, and our own script averages over energy, so counts and shares are approximate.", "A shell's centre is the mean energy of the middle 80% of its filled states, over all its element's atoms, and its marks are the means around their 10% and 90% points. Its count includes its share of the bonds, so a formally empty shell has one too.", "Energies are from the Fermi level, and states are counted down to −17 eV. A shell may have gaps between its marks, so its centre is a mean and needn't be a level. Weight in a distant band can pull a mark far out, and the centre too.", "Densities of states are of both spins, and are converged to about 5%, except beside narrow peaks and in dips. Those at the Fermi level are averaged over about 0.1 eV, so beside a steep edge they take in its tail.", "The rest of the states lies in shells that aren't named, such as most elements' outer s, or in no orbital, as between the atoms. Most metals' empty p shells aren't projected on, so their neighbours' counts and shares take in part of that weight.", "The empty d shell of Sr is projected on for the shares, and not for the counts.", "The d shell of Sr is wide enough to take in part of the neighbours' states, so its weight at the Fermi level can be too high."], "values": {"filled_shells": {"Ga 4s": {"electrons_per_atom": 1.2, "centre_eV": -6.4, "lower_mark_eV": -8.7, "upper_mark_eV": -2.4}, "Ga 4p": {"electrons_per_atom": 2.8, "centre_eV": -2.32, "lower_mark_eV": -6.4, "upper_mark_eV": -0.4}}, "states_at_the_fermi_level_per_eV_per_atom": 0.37, "mean_states_per_eV_per_atom_in_ranges_from_the_fermi_level": {"−1.5 to 0 eV": 0.51, "−0.3 to 0 eV": 0.42, "0 to 0.3 eV": 0.33, "0 to 1.5 eV": 0.27}, "shares_at_the_fermi_level_percent": {"Ga 4p": 75, "Sr 4d": 13, "Ga 4s": 4, "the rest": 8}, "states_at_the_fermi_level_per_eV_per_atom_of_its_element": {"Sr 4d": 0.34, "Ga 4s": 0.029, "Ga 4p": 0.49}}, "structure": {"cell": {"a": 4.215, "b": 4.378, "c": 16.982}, "sites": [["Sr", "2a", 0, 0, 0], ["Mg", "4j", 0.5, 0, 0.186], ["Ga", "4i", 0, 0, 0.4247], ["Ga", "4j", 0.5, 0, 0.3463]], "relaxed_in": "r²SCAN", "starting_structure": "a calculated one from the Alexandria database"}, "ground_state": {"method": "r²SCAN", "program": "our DFT code", "energy_above_hull_meV_per_atom": 45, "magnetic_order": "none"}, "notes_on_the_results": {"notes": ["Within 1.5 eV of the Fermi level the density of states, per eV and atom and averaged over about 0.1 eV, is highest (0.62) at −0.85 eV. It stays above half of that from −2.43 to +0.23 eV, which reaches beyond those 1.5 eV. Within 1.5 eV of the Fermi level it is lowest (0.22) at +0.80 eV."]}, "run_times": {"this_property": ["Our DFT code, r²SCAN single point with density of states, 2 runs (7 atoms, 9×9×9 k-mesh, 16×16×16 k-mesh for the density of states): 27 to 28 s each on 16 vCPUs (AMD EPYC).", "Of these, the runs added for the analysis of the shells (methods run: r²SCAN) used 7.5 vCPU-minutes.", "Of these, the runs added for the analysis of the Fermi level (methods run: r²SCAN) used 7.2 vCPU-minutes.", "A calculation may also rest on runs that weren't added for it."]}}